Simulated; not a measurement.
{"formula": "GaS", "space_group": "R3m", "property": "relaxed structure and formation energy", "method": {"name": "r²SCAN+rVV10", "program": "dft", "known_error": "On layered crystals in our tests, it missed measured formation enthalpies by 0.08 eV per atom and volumes by 1.9% on average. Its competing phases and elements may have used one too. Put on one zero, their energies agreed within 0.13 meV per atom in nine of ten, but about one magnetic run in fifty ended in another state."}, "notes": ["The hull is built from a list of measured and predicted phases of these elements, in the same method. Most of those were relaxed by a learned potential and then loosely by DFT, which in a few left the potential's cell as it was.", "A label such as Ga1 counts that element's sites, in the structure's order.", "The formation energy is relative to α-Ga and orthorhombic S₈.", "The gap in r²SCAN+rVV10 is typically 20 to 30% too narrow, by our tests."], "structure": {"cell": {"a": 3.58, "c": 23.282}, "sites": [["Ga", "3a", 0, 0, 0], ["Ga", "3a", 0, 0, 0.1047], ["S", "3a", 0, 0, 0.2874], ["S", "3a", 0, 0, 0.484]], "relaxed_in": "r²SCAN+rVV10", "before_relaxation": {"source": "a calculated one from the Alexandria database", "space_group": "R3m", "cell": {"a": 3.625, "c": 25.671}, "sites": [["Ga", "3a", 0, 0, 0], ["Ga", "3a", 0, 0, 0.0962], ["S", "3a", 0, 0, 0.2911], ["S", "3a", 0, 0, 0.4718]]}}, "values": {"formation_energy_eV_per_atom": -0.774, "energy_above_hull_meV_per_atom": 0, "cohesive_energy_eV_per_atom": 3.83, "band_gap_eV": 1.86, "gap_is_direct": false, "least_direct_gap_eV": 2.21, "density_g_per_cm3": 3.92, "volume_Å3_per_atom": 21.54, "magnetic_order": "none", "dimensions_of_bonding": 2, "is_polar": true, "nearest_neighbours_Å": {"Ga–S": 2.33}, "neighbours": {"Ga1": "3 S at 2.33 Å and 1 Ga at 2.44 Å [GaS₃, with angles of 101°]", "Ga2": "3 S at 2.33 Å and 1 Ga at 2.44 Å [GaS₃, with angles of 101°]", "S1": "3 Ga at 2.33 Å", "S2": "3 Ga at 2.33 Å"}, "lowest_mixture_of_other_formulas": [{"formula": "Ga7S10", "space_group": "R32", "share_of_atoms": 0.85, "formation_energy_eV_per_atom": -0.803, "structure_is_by_analogy": true}, {"formula": "Ga", "share_of_atoms": 0.15}], "energy_above_that_mixture_meV_per_atom": -92}, "measured": ["Measured on GaS (3-layer polytype, R3m): band gap 2.53 eV (nanostructure, optical).", "Measured on GaS (hexagonal (lamellar), P63/mmc): density 3.86 g/cm³.", "Measured on GaS (P63/mmc): density 3910 kg/m³.", "Measured on GaS (P63/mmc): formation enthalpy -46.4 kcal/mol, or -1.01 eV/atom (298 K, combustion calorimetry).", "Measured on GaS (P63/mmc): formation enthalpy -194.1 kJ/mol (298 K).", "Measured on GaS (P63/mmc): formation enthalpy -209.2 kJ/mol (298.15 K).", "Measured on GaS (P63/mmc): smallest direct gap 2.83 eV (single crystal, 298 K, E0 reflection peak at zone centre, possibly excitonic, same for both polarizations).", "Measured on GaS (phase not stated): smallest direct gap 3.05 eV (single crystal, 77 K).", "Measured on GaS (P63/mmc): smallest direct gap 2.8 eV (298 K, approximate one-photon absorption edge).", "Measured on GaS (P63/mmc): volume 21.57 Å³/atom (diffraction)."], "notes_on_the_results": {"notes": ["DFT reaches this structure both by itself and after a learned potential has taken the relaxation's first steps. No distortion of lower symmetry was looked for, except any that an order of spins or orbitals brings, so the crystal may be unstable against one.", "Through its 3 S, each Ga shares corners with 6 Ga (Ga–S–Ga 101°).", "The strongest bonds, judged by their lengths, form layers, and the shortest contact between those is S–S at 3.79 Å.", "Another structure of this formula, a measured one (COD 9008966) in space group P6_3/mmc, is level with the crystal, and has nearly the same volume.", "No moments survive from a start with parallel spins.", "The band gap is indirect, from the zone-boundary point k = (0, 0, 1.5) to the zone-boundary point k = (0.5, 0, 0.5). The least direct gap lies at the zone-boundary point k = (0, 0, 1.5). Here k is in the reciprocal axes of the conventional cell."]}, "run_times": {"relaxation_and_ground_state": ["The learned potential PET-MAD, first guess at the structure, which DFT may not use (4 atoms): 11 s on 4 vCPUs (Intel Xeon).", "r²SCAN+rVV10 single point, 2 runs (4 atoms, 100 k-points, spin-polarised): 6 to 8 s each on 4 vCPUs (AMD EPYC).", "r²SCAN+rVV10 relaxation, 4 runs (4 atoms): from 5 s (100 k-points, 4 steps) to 11 s (512 k-points, 2 steps) on 4 vCPUs (AMD EPYC), summing to 32 s.", "r²SCAN+rVV10 single point with band energies, 2 runs (4 atoms, 100 k-points): 7 s (bands at 94 k-points) and 7 s (bands at 25 k-points) on 4 vCPUs (AMD EPYC).", "Together these used 4.7 vCPU-minutes."]}}